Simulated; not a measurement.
{"formula": "Sr3Cu4Au2", "space_group": "C2/m", "property": "Bader charges", "method": {"name": "r²SCAN, with Bader's analysis of the density", "program": "our DFT code", "known_error": "In our tests on over 100 crystals, our DFT code's and VASP's mean charges of an element differed by 0.01 e in the median, and by about 0.3 e at most, in perchlorates, where our DFT code's match a calculation with all the electrons."}, "notes": ["Sites are numbered by element in the order of the structure's list, and are given only where an element's atoms differ by 0.05 e or more.", "A Bader charge is not an oxidation state: in a salt it's usually smaller, and in an alloy it also counts how the atoms share the space.", "Our own script averages the atoms' charges, and gives any maximum of the density on a bond between two like atoms of a non-metal or metalloid to those atoms.", "Electrons between the atoms, as in an electride, count as an atom's unless the density has a maximum there.", "The values leave out spin–orbit coupling."], "values": {"mean_charges_e": {"Sr": 1.39, "Cu": -0.47, "Au": -1.14}, "charges_of_unlike_sites_e": {"Cu1": -0.41, "Cu2": -0.54}, "mean_basin_volumes_Å3": {"Sr": 19.4, "Cu": 21.9, "Au": 31.4}}, "structure": {"cell": {"a": 11.318, "b": 4.369, "c": 8.685, "beta": 103.59}, "sites": [["Sr", "2a", 0, 0, 0], ["Sr", "4i", 0.3337, 0, 0.3329], ["Cu", "4i", 0.0522, 0, 0.3947], ["Cu", "4i", 0.2736, 0, 0.9511], ["Au", "4i", 0.3873, 0, 0.7242]], "relaxed_in": "r²SCAN", "starting_structure": "a calculated one from the Alexandria database"}, "ground_state": {"method": "r²SCAN", "program": "our DFT code", "energy_above_hull_meV_per_atom": 61, "magnetic_order": "none"}, "run_times": {"this_property": ["Our DFT code, r²SCAN single point with Bader charges (9 atoms, 480 k-points): 16 s on 16 vCPUs (AMD EPYC)."]}}